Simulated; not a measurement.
{"formula": "CdZn3O4", "space_group": "P3m1", "property": "quasiparticle band gap", "method": {"name": "G₀W₀ from r²SCAN with the DFT code's correction for the incomplete basis and the self-energy's off-diagonal terms, without phonons or spin–orbit coupling, but for the values that name the coupling", "program": "The DFT code, with the basis correction and the off-diagonal terms from", "known_error": "In our tests on 8 compounds of Zn, G₀W₀ from r²SCAN with the basis correction and the self-energy's diagonal alone missed 4 measured band gaps by 0.3 eV on average (by 11% in the median) and by 0.6 at worst, and was too wide in 3 and too narrow in 1. It lay from 0.13 eV below to 1.20 eV above the 4 measured optical gaps, which excitons can lower, and differed from them by 18% in the median. Spin–orbit coupling was included in those tests. This record also has the off-diagonal terms, which usually narrow the gaps of Zn's oxides. With them and with spin–orbit coupling, in 3 compounds of Zn, G₀W₀ from r²SCAN missed 3 measured band gaps by 0.2 eV on average (by 9% in the median) and by 0.3 at worst, and was too wide in 2 and too narrow in 1."}, "notes": ["For the gap with spin–orbit coupling, each band edge is moved as the coupling moves it in r²SCAN.", "Excitons absorb light below this gap: by some tens of meV in a covalent semiconductor, by up to several tenths of an eV in an oxide, and by 1 to 4 eV where molecular ions or separate groups, such as NO₂⁻ or VO₄³⁻, hold them."], "caution": "Some of these results are doubtful; see the notes after them.", "values": {"band_gap_eV": 1.96, "gap_type": "direct, or nearly so", "valence_top_at": "Γ", "conduction_bottom_at": "Γ", "least_direct_gap_eV": 1.96, "numerical_error_eV": 0.25, "quasiparticle_weight_at_valence_top": 0.72, "quasiparticle_weight_at_conduction_bottom": 0.79, "gap_between_the_same_states_in_r²SCAN_eV": 0.59, "gap_between_the_same_states_with_bare_exchange_eV": 9.3, "band_gap_with_spin_orbit_eV": 1.95, "least_direct_gap_with_spin_orbit_eV": 1.95}, "measured": ["Measured on Zn3CdO4 (alloy, P63mc): band gap 2.46 eV (film, near-band-edge luminescence)."], "structure": {"cell": {"a": 3.299, "c": 10.877}, "sites": [["Cd", "1a", 0, 0, 0], ["Zn", "1a", 0, 0, 0.4951], ["Zn", "1b", "1/3", "2/3", 0.2587], ["Zn", "1b", "1/3", "2/3", 0.7311], ["O", "1a", 0, 0, 0.2029], ["O", "1a", 0, 0, 0.6755], ["O", "1b", "1/3", "2/3", 0.4393], ["O", "1b", "1/3", "2/3", 0.9098]], "relaxed_in": "r²SCAN", "starting_structure": "a calculated one from the Materials Project"}, "ground_state": {"method": "r²SCAN", "program": "dft", "energy_above_hull_meV_per_atom": 56, "band_gap_eV": 0.59, "magnetic_order": "none"}, "notes_on_the_results": {"notes": ["Other k-points, in another valley or along a flat band, lie so near an edge in energy that whether the gap is direct is too close to tell. Taken at face value, the valence band is 0.02 eV lower at A than at Γ.", "On 432 k-points, with the screening and the empty bands cut off at 100 eV, G₀W₀'s gap is an unconverged 1.44 eV between the two states that form the edges with the basis correction, but before the bands mix. Extrapolating the mesh, from 225 and 432 points, changes that by +0.05 eV. The DFT code's own correction for the incomplete basis, taken from two further runs on that finer mesh, one without it and one with it and with the program's own choice of bands and screening cutoff, changes it by +0.61 eV. The self-energy's off-diagonal terms, which let the bands mix, are from one more run on that mesh, and change the gap by −0.13 eV. The numerical error is about ±0.25 eV, mostly from the basis. The basis's share of that error isn't measured for this crystal, but is taken as 40% of the correction, and at least 0.25 eV. That of the mixing isn't estimated, and is left out.", "G₀W₀ more than doubles r²SCAN's gap, so it depends more than usual on that start. In our tests on 14 such crystals (with an extrapolated basis), a start from HSE06 gave 0.1 to 1.3 eV more, with a median of 0.45.", "Where r²SCAN mixes Zn's filled 3d levels into the valence top, the off-diagonal terms can undo part of that and raise the top, though no second code has checked by how much.", "The weights Z, the gaps between the same states and any remark on the bands' order are for the states before they mix.", "The compact d levels of Cd and Zn converge very slowly with the basis in GW, so where they form a band edge, the gap rests on the DFT code's correction for that basis, and may be off by a few tenths of an eV. Its accuracy isn't established for Cd and Zn, where the error may be larger.", "Spin–orbit coupling changes r²SCAN's gap by under 0.02 eV.", "The quasiparticle equation is linearised, but for the off-diagonal terms' effect, which is the difference between its roots with and without them. The weights Z are from the runs without the basis correction.", "The DFT code gives the quasiparticle levels and their correction for the basis, and our own scripts extrapolate them in k-points and interpolate them onto a denser mesh of k-points.", "The remaining notes are on the crystal's structure and ground state.", "Another structure of this formula, one from Alexandria in space group Pmn2_1, lies 31 meV per atom below the crystal."]}, "run_times": {"this_property": ["G₀W₀@r²SCAN quasiparticle energies with their ground state (8 atoms, 72 k-points, 273 bands, 100 eV screening cutoff): 70 s on 4 vCPUs (Intel Xeon).", "G₀W₀@r²SCAN quasiparticle energies with their ground state, 2 runs (8 atoms, 273 bands, 100 eV screening cutoff): 40 s (144 k-points) and 55 s (225 k-points) on 16 vCPUs (Intel Xeon).", "G₀W₀@r²SCAN quasiparticle energies with their ground state (8 atoms, 432 k-points, 273 bands, 100 eV screening cutoff): 89 s on 60 vCPUs (Intel Xeon).", "r²SCAN single point with band energies, 2 runs (8 atoms, 225 k-points): 12 s (bands at 41 k-points) and 17 s (bands at 47 k-points) on 4 vCPUs (Intel Xeon).", "G₀W₀@r²SCAN quasiparticle energies without the basis correction, with their ground state (8 atoms, 432 k-points, 273 bands, 100 eV screening cutoff): 21 min on 4 vCPUs (Intel Xeon).", "G₀W₀@r²SCAN quasiparticle energies with the basis correction, with their ground state (8 atoms, 432 k-points, 189 bands, 100 eV screening cutoff): 24 min on 4 vCPUs (Intel Xeon).", "G₀W₀@r²SCAN quasiparticle energies with the basis correction and off-diagonal terms, with their ground state (8 atoms, 432 k-points, 189 bands, 100 eV screening cutoff): 19 min on 4 vCPUs (Intel Xeon).", "r²SCAN+SOC single point with band energies (8 atoms, 192 k-points, with a search for the band edges over many further k-points): 9 s on 16 vCPUs (Intel Xeon).", "Together these used 6.4 vCPU-hours."]}}